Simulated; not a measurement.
{"title": "The residual resistivity of W (bcc) with Pt on sites of W, 12.0 for each 100 of all its sites", "composition, at.%": {"W": 88.0, "Pt": 12.0}, "the perfect crystal": "W (bcc), Im-3m (229)", "series": ["The residual resistivity of W (bcc) with Pt on sites of W", "The residual resistivity of W (bcc) with defects, about 12 for each 100 of all the crystal's sites", "The residual resistivity of metals with Pt on sites of the host, about 12 for each 100 of all the crystal's sites"], "method": "The Kubo–Greenwood formula, summed by our own script on the levels and velocities of plane-wave PAW DFT in VASP 6.6.1, in r²SCAN, PBEsol and LDA, all on structures that PBEsol relaxed at 400 eV on 2×2×2 k-points. Each method has one self-consistent run on each cell, on 8 other inequivalent k-points, at 400 eV, with a Gaussian smearing of 0.1 eV and the PBE PAW datasets W and Pt. The runs have no spin, and no moments were tried. A periodic cell conducts perfectly by itself, so each one's conductivity, as a mean over directions, was summed with an added scattering rate η of 0.1 to 0.5 eV (a Lorentzian's half width), and fitted to 1/(ρ + aη) + cη. The result is the cells' mean ρ, and the extrapolation is our own. The atoms are at rest, so it leaves out phonons, as well as grain boundaries, surfaces, spin–orbit coupling and localisation beyond the cell.", "structures found by": "Three supercells of different shapes each had 200 W sites. In each, 24 random W atoms were replaced by Pt. Each cell was shaken and relaxed on the learned potential PET-MAD, and PBEsol then relaxed its atoms and its cell. The disorder is frozen in, and wasn't annealed. We didn't calculate whether the crystal would hold so much, or would hold it in this form, so a real film may instead have other defects, clusters or a second phase.", "our tests": "We compared about 680 of our results with about 3 defects for each 100 sites, in PBEsol, with the dilute limit by another method and program, which they needn't match exactly. In hosts with ample carriers, about 530 defects with no spin gave a median of 0.99 times that limit, with four fifths between 0.78 and 1.22 times, and all between 0.3 and 2.5. Another 70 weak scatterers, whose limit is under 5 µΩ·cm, gave 0.8 to 2.3 times, and 34 that were run with spin 0.2 to 1.9. In semimetals and other hosts with few carriers, 46 gave 0.1 to 3.3 times. That leaves out the cases that we call unresolved and ten whose guests lay in another place, and no larger amount was compared. The functionals share these errors, so their spread is no bound on them.", "lab check": "This method narrowly passed its lab check on crystals. r²SCAN (or PBEsol, for three with moments) was off by a factor of 1.32 on average, where our limit for passing is 1.35, against the measured residual resistivities of 21 crystals with 2 to 26% of vacancies or solutes. It gave 0.6 to 1.3 times the measured value, but 3.5 times for one nitride whose perfect crystal is unstable. It put in the right order all ten pairs that differ only in amount, and whose measured values differ by over 20%. None had interstitials or exchanged atoms, and none was of NiAl, TiN, Ru, Mo, Rh or Ir.", "results": {"r²SCAN": {"the residual resistivity, in µΩ·cm": 70.3, "the same from each cell alone, µΩ·cm": [72.2, 64.7, 74.2], "the same from η of 0.2 to 0.6 eV, µΩ·cm": 72.5, "the same for the perfect crystal, which should give zero, µΩ·cm": 0.1, "states at the Fermi level, per eV and atom": 0.59, "the perfect crystal's states there": 0.4}, "PBEsol": {"the residual resistivity, in µΩ·cm": 66.8, "the same from each cell alone, µΩ·cm": [68.1, 63.4, 68.8], "the same from η of 0.2 to 0.6 eV, µΩ·cm": 68.5, "the same for the perfect crystal, which should give zero, µΩ·cm": 0.1, "states at the Fermi level, per eV and atom": 0.64, "the perfect crystal's states there": 0.44}, "LDA": {"the residual resistivity, in µΩ·cm": 63.8, "the same from each cell alone, µΩ·cm": [64.7, 62.2, 64.6], "the same from η of 0.2 to 0.6 eV, µΩ·cm": 65.4, "the same for the perfect crystal, which should give zero, µΩ·cm": 0.1, "states at the Fermi level, per eV and atom": 0.64, "the perfect crystal's states there": 0.45}}, "the methods' range, as % of their mean": 10, "the resistivity over the number of defects for each 100 of all the sites, µΩ·cm": {"r²SCAN": 5.9, "PBEsol": 5.6, "LDA": 5.3}, "each element's rough share of the states at the Fermi level within the atoms' spheres, in r²SCAN, %": {"W": 85, "Pt": 15}, "the relaxed cells, in PBEsol": {"density, g/cm³": 19.8, "the perfect crystal's density, g/cm³": 19.7, "swelling over the perfect crystal with as many sites, % by volume (unsure by 0.5 points or more)": -0.1, "the largest principal strain of any cell against the perfect crystal, at equal volumes, % (unsure by up to 2 points)": 0.6, "rms move of the atoms from their sites, Å": 0.09, "shortest and typical distance from an atom of the first element to the nearest of the second, Å": {"Pt–Pt": [2.68, 3.1], "Pt–W": [2.56, 2.69], "W–W": [2.58, 2.67]}}, "the first cell": {"vectors, Å": [[-3.13, -6.273, -12.64], [3.131, -12.55, 6.322], [-14.089, -1.569, 4.741]], "atoms, Å": [["W", -9.46, -18.81, -3.2], ["W", -7.91, -17.26, -4.75], ["W", -6.35, -15.72, -6.26], ["W", -6.31, -18.83, -3.17], ["W", -4.74, -17.24, -4.71], ["W", -3.15, -15.69, -6.28], ["W", -1.53, -17.24, -4.72], ["W", -14.11, -14.14, -4.67], ["W", -14.06, -17.26, -1.51], ["W", -12.45, -15.82, -3.21], ["W", -10.9, -14.13, -4.61], ["W", -9.45, -12.55, -6.37], ["W", -7.8, -11.0, -7.9], ["W", -6.25, -9.38, -9.47], ["W", -4.7, -7.82, -11.09], ["W", -10.97, -17.31, -1.54], ["W", -7.83, -14.1, -4.74], ["W", -6.3, -12.51, -6.28], ["W", -4.73, -11.01, -7.89], ["W", -3.13, -9.39, -9.49], ["W", -7.82, -17.35, -1.54], ["W", -6.33, -15.69, -3.12], ["W", -4.71, -14.11, -4.75], ["W", -3.12, -12.55, -6.33], ["W", -1.63, -10.98, -7.95], ["W", -4.71, -17.25, -1.58], ["W", -3.17, -15.68, -3.16], ["W", -1.59, -14.14, -4.81], ["W", -0.05, -15.57, -3.13], ["W", -15.65, -9.34, -6.26], ["W", -14.11, -7.87, -7.89], ["W", -14.1, -10.97, -4.74], ["W", -12.48, -9.48, -6.29], ["W", -11.02, -7.88, -7.91], ["W", -12.48, -12.55, -3.27], ["W", -10.91, -10.97, -4.69], ["W", -7.79, -7.81, -7.94], ["W", -6.27, -6.25, -9.49], ["W", -12.47, -15.79, -0.01], ["W", -11.04, -14.11, -1.54], ["W", -9.37, -12.59, -3.15], ["W", -7.82, -11.0, -4.7], ["W", -6.32, -9.41, -6.32], ["W", -4.68, -7.85, -7.89], ["W", -3.2, -6.27, -9.42], ["W", -10.92, -17.23, 1.62], ["W", -9.38, -15.69, -0.03], ["W", -7.79, -14.07, -1.52], ["W", -6.23, -12.55, -3.13], ["W", -4.7, -10.99, -4.72], ["W", -3.18, -9.45, -6.3], ["W", -7.83, -17.28, 1.53], ["W", -6.26, -15.71, 0.04], ["W", -4.7, -14.11, -1.59], ["W", -3.08, -12.54, -3.15], ["W", -1.6, -11.0, -4.78], ["W", -3.14, -15.68, 0.0], ["W", -1.6, -14.11, -1.57], ["W", 0.01, -15.62, 0.0], ["W", -14.02, -7.87, -4.64], ["W", -12.58, -6.32, -6.33], ["W", -14.07, -11.22, -1.63], ["W", -12.55, -9.47, -3.09], ["W", -10.98, -7.85, -4.7], ["W", -9.4, -6.35, -6.32], ["W", -12.49, -12.53, -0.02], ["W", -10.93, -11.01, -1.6], ["W", -9.38, -9.39, -3.17], ["W", -7.8, -7.81, -4.69], ["W", -6.26, -6.28, -6.32], ["W", -4.7, -4.69, -7.89], ["W", -12.47, -15.69, 3.18], ["W", -11.01, -14.1, 1.58], ["W", -9.39, -12.55, -0.01], ["W", -7.81, -10.97, -1.57], ["W", -6.25, -9.4, -3.15], ["W", -4.72, -7.87, -4.79], ["W", -3.12, -6.22, -6.25], ["W", -9.36, -15.67, 3.14], ["W", -7.84, -14.09, 1.56], ["W", -6.23, -12.54, 0.03], ["W", -4.67, -10.97, -1.57], ["W", -3.11, -9.36, -3.18], ["W", -1.43, -7.91, -4.88], ["W", -4.69, -14.11, 1.55], ["W", -3.08, -12.53, 0.04], ["W", -1.56, -10.96, -1.56], ["W", -0.03, -9.52, -3.18], ["W", -1.59, -14.17, 1.61], ["W", 1.58, -14.15, 1.67], ["W", -15.72, -6.25, -3.23], ["W", -12.46, -6.22, -3.21], ["W", -10.96, -7.83, -1.6], ["W", -9.36, -6.23, -3.14], ["W", -7.8, -4.73, -4.77], ["W", -12.48, -12.46, 3.16], ["W", -10.95, -10.96, 1.54], ["W", -9.42, -9.4, -0.04], ["W", -7.82, -7.83, -1.56], ["W", -6.19, -6.26, -3.13], ["W", -4.71, -4.69, -4.75], ["W", -11.01, -14.09, 4.74], ["W", -9.4, -12.54, 3.13], ["W", -7.84, -10.96, 1.59], ["W", -6.27, -9.41, 0.01], ["W", -4.68, -7.86, -1.57], ["W", -1.59, -4.64, -4.74], ["W", -9.42, -15.68, 6.3], ["W", -7.93, -14.12, 4.7], ["W", -6.22, -12.57, 3.22], ["W", -4.73, -10.99, 1.58], ["W", -3.1, -9.38, -0.01], ["W", -1.46, -7.88, -1.58], ["W", -4.61, -14.21, 4.76], ["W", -1.6, -10.94, 1.59], ["W", 0.01, -9.49, 0.07], ["W", -1.49, -14.15, 4.79], ["W", -0.1, -12.51, 3.14], ["W", 1.58, -10.94, 1.65], ["W", -14.09, -4.7, -1.59], ["W", -14.17, -7.85, 1.57], ["W", -12.54, -6.31, 0.02], ["W", -10.99, -4.74, -1.55], ["W", -11.05, -7.92, 1.49], ["W", -9.4, -6.26, 0.02], ["W", -7.77, -4.74, -1.53], ["W", -6.3, -3.13, -3.16], ["W", -9.46, -9.34, 3.09], ["W", -7.84, -7.85, 1.54], ["W", -6.19, -6.28, 0.07], ["W", -4.66, -4.72, -1.57], ["W", -3.18, -3.2, -3.17], ["W", -10.98, -14.11, 7.82], ["W", -9.27, -12.57, 6.35], ["W", -7.9, -10.93, 4.69], ["W", -6.3, -9.37, 3.2], ["W", -4.67, -7.96, 1.57], ["W", -1.53, -4.67, -1.58], ["W", -7.8, -14.19, 7.93], ["W", -4.76, -10.91, 4.78], ["W", -3.18, -9.49, 3.15], ["W", -1.53, -7.89, 1.69], ["W", -0.07, -6.26, 0.06], ["W", -3.18, -12.56, 6.28], ["W", -1.53, -10.9, 4.81], ["W", 0.0, -9.43, 3.18], ["W", -0.02, -12.51, 6.34], ["W", 1.64, -10.97, 4.75], ["W", -14.08, -4.75, 1.57], ["W", -12.51, -6.3, 3.16], ["W", -11.04, -4.64, 1.52], ["W", -9.4, -3.12, -0.05], ["W", -12.55, -9.36, 6.36], ["W", -11.01, -7.86, 4.79], ["W", -7.81, -4.7, 1.59], ["W", -6.25, -3.13, 0.02], ["W", -10.86, -10.95, 7.74], ["W", -9.27, -9.22, 6.33], ["W", -7.98, -7.71, 4.54], ["W", -4.7, -4.58, 1.57], ["W", -3.11, -3.18, 0.03], ["W", -7.7, -10.89, 7.79], ["W", -4.53, -7.8, 4.75], ["W", -3.18, -6.23, 3.05], ["W", -1.53, -4.66, 1.62], ["W", 0.03, -3.14, 0.02], ["W", -0.02, -6.25, 3.18], ["W", -12.6, -3.1, 3.17], ["W", -12.45, -6.26, 6.33], ["W", -10.97, -4.69, 4.76], ["W", -9.43, -3.18, 3.13], ["W", -7.84, -1.59, 1.61], ["W", -7.9, -4.74, 4.66], ["W", -6.27, -3.17, 3.21], ["W", -4.7, -1.53, 1.58], ["W", -14.07, -20.35, -1.54], ["Pt", -1.5, -14.29, -7.93], ["Pt", -12.48, -12.6, -6.2], ["Pt", -12.5, -18.86, 0.17], ["Pt", -9.31, -15.66, -2.98], ["Pt", -14.02, -14.13, -1.69], ["Pt", -9.34, -9.37, -6.35], ["Pt", -1.55, -7.9, -7.79], ["Pt", 0.02, -12.56, -3.18], ["Pt", -6.3, -15.76, 3.18], ["Pt", 0.03, -12.58, 0.09], ["Pt", -14.07, -7.64, -1.7], ["Pt", -12.67, -9.44, -0.17], ["Pt", -3.06, -6.43, -3.26], ["Pt", -3.11, -12.5, 3.28], ["Pt", -12.57, -9.47, 3.23], ["Pt", -10.82, -10.93, 4.89], ["Pt", -3.09, -6.33, 0.1], ["Pt", -6.26, -12.68, 6.2], ["Pt", -9.61, -6.25, 2.97], ["Pt", -6.12, -6.36, 3.09], ["Pt", -1.57, -1.53, -1.62], ["Pt", -9.38, -12.5, 9.35], ["Pt", -6.38, -9.14, 6.12], ["Pt", -1.7, -7.83, 4.74]]}, "run_times": ["relaxations with the learned potential PET-MAD, and not DFT, 4 runs (200 atoms): 23 to 26 s each on 4 vCPUs (AMD EPYC).", "PBEsol relaxation, in VASP, 5 runs (200 atoms): 590 to 8,830 s each on 32 vCPUs (AMD EPYC, Intel Xeon).", "r²SCAN single point with optical matrix elements, in VASP, 6 runs (200 atoms): 2,029 to 8,637 s each on 32 vCPUs (AMD EPYC, Intel Xeon).", "PBEsol single point with optical matrix elements, in VASP, 6 runs (200 atoms): 1,462 to 3,356 s each on 32 vCPUs (AMD EPYC, Intel Xeon).", "LDA single point with optical matrix elements, in VASP, 6 runs (200 atoms): 1,051 to 4,465 s each on 32 vCPUs (AMD EPYC, Intel Xeon)."]}